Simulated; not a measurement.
{"formula": "GaTaO4", "space_group": "P2/c", "property": "point defect", "of": {"defect": "Ga on Ta's site"}, "method": {"name": "r²SCAN supercell at one k-point, searched from several starting structures in PBEsol, corrected for its size, and set against HSE06's band edges, with the energies of the states that are stable or nearly so from a larger supercell of 192 atoms", "program": "VASP 6.6.1, with our DFT code for the band edges and the permittivity, and pydefect 0.10.1 for the correction", "known_error": "This sort of defect wasn't checked systematically, but donors' levels deeper than 0.1 eV were 0.4 eV from measured ones on average, and anion vacancies' 0.6 eV, and localised holes were up to 0.8 eV too deep; formation energies were 0.5 eV off for Schottky and Frenkel pairs, nearly all in halides, and a like calculation of neutral oxygen vacancies was 0.8 eV off; those tests had no larger supercell."}, "notes": ["Charges from +4 to −2 were calculated, in a supercell of 96 atoms whose images lie 10.7 Å apart. There, at one mean-value k-point, away from Γ, VASP relaxed 62 defect structures with PBEsol, and then, with r²SCAN, the best at each charge that the defect held. A relaxation stops, often at its first step in the second functional, once it is predicted to gain under 4 meV more in the first or 8 meV in the second, and that gain is counted. One that runs out of steps may have up to 50 meV left. The size correction (after Kumagai and Oba) uses a static permittivity of 19 to 26 by axis.", "The remaining notes are on the crystal's structure and ground state.", "In a wide-gap oxide of Ti, V, Nb, Ta, Mo or W, the gap in r²SCAN is typically 0 to 15% below the measured edge of absorption, by our tests."], "caution": "Some of these results are doubtful; see the notes after them.", "values": {"host_band_gap_eV": 5.14, "stable_charges": [3, 2, -1, -2], "further_charges_may_be_stable": true, "transition_levels": [{"charges": "+3/+2", "above_valence_band_eV": 1.09, "below_conduction_band_eV": 4.05}, {"charges": "+2/-1", "above_valence_band_eV": null, "below_conduction_band_eV": null}, {"charges": "-1/-2", "above_valence_band_eV": 1.78, "below_conduction_band_eV": 3.36, "kind": "hole localised at the defect"}], "formation_energy_with_fermi_level_at_valence_band_top_eV": {"+3": 0.2, "+2": 1.3, "+1": 2.53, "0": 3.72, "-1": 4.71, "-2": 6.49}, "formation_energy_with_fermi_level_in_mid_gap_eV": 1.35, "growth_for_these_energies": {"favours_the_defect": "most", "chemical_potentials_from_elements_at_0_K_eV": {"Ga": -3.57, "Ta": -8.16}, "in_equilibrium_with": ["O₂ gas at 1000 K and 1 bar", "solid Ga₂O₃ from the Materials Project"]}, "opposite_growth": {"chemical_potentials_from_elements_at_0_K_eV": {"Ga": 0.0, "Ta": -1.97}, "in_equilibrium_with": ["elemental Ga", "solid Ta₂O₅ (structure by analogy)"], "adds_to_formation_energy_eV": 2.62}, "unpaired_electrons": {"+3": 1, "+2": 0, "-1": 1, "-2": 0}, "capture_of_a_carrier": {"charge_before": -1, "captures": "electron", "zero_phonon_line_eV": 3.36, "relaxation_energy_eV": 1.2, "mean_phonon_energy_meV": 54, "huang_rhys_factor": 22.3, "classical_barrier_to_nonradiative_capture_eV": 0.97, "emission_peak_if_radiative_eV": 2.16, "emission_width_at_300_K_eV": 0.68}}, "structure": {"cell": {"a": 4.595, "b": 5.574, "c": 4.966, "beta": 90.53}, "sites": [["Ga", "2e", 0, 0.1617, 0.25], ["Ta", "2f", 0.5, 0.6797, 0.25], ["O", "4g", 0.229, 0.1139, 0.9206], ["O", "4g", 0.2718, 0.386, 0.4194]], "relaxed_in": "r²SCAN", "starting_structure": "a calculated one from the Materials Cloud three-dimensional crystals database, as copied in the data set Massive Atomic Diversity"}, "ground_state": {"method": "r²SCAN", "program": "our DFT code", "energy_above_hull_meV_per_atom": 0, "magnetic_order": "none"}, "notes_on_the_results": {"notes": ["Aligned by the mean electrostatic potential, HSE06's valence-band top lies 0.75 eV below r²SCAN's, and its conduction-band bottom 0.32 eV above r²SCAN's, whose gap is 4.07 eV with the supercell's settings. These values leave out spin–orbit coupling, which hardly changes the ground state's gap. Unless it is said below, a deep level stays put while those edges move, so its depth changes by that edge's shift.", "With r²SCAN, VASP also relaxed the states that are stable or nearly so in a larger supercell, of 192 atoms whose images lie 13.5 Å apart, and corrected them likewise. That changed their energies by −0.05 eV at +3, −0.01 eV at +2, +0.01 eV at +1, 0.00 eV at 0, 0.00 eV at −1 with the hole trapped and +0.02 eV at −2. The results include those changes, while the structures, the relaxation that follows a capture and any other state's energy are the first cell's. Counting from the valence-band top, the first cell alone gave (+3/+2) at 1.06 eV; (+2/−1) unsettled at 1.13 eV; (−1/−2) at 1.77 eV.", "The level (+2/−1) isn't settled, since if the localised hole comes out too deep, it comes out too near the valence band. The crossing (+2/−2) doesn't depend on that, and lies 1.30 eV above the valence-band top. At the level (−1/−2) the hole is localised on a single O (one with 3 Ga neighbours). Its energy is taken from the orbital that it empties, in the distorted cell with that orbital filled, since r²SCAN would spread it out, and moves with the valence-band top from r²SCAN to HSE06.", "At a charge of −2, it has 6 O at 1.91 to 2.17 Å, where Ta had 6 O at 1.90 to 2.12 Å. At a charge of +2, it has 3 O at 1.77 to 1.83 Å, where Ta had 6 O at 1.90 to 2.12 Å (of which 3 O are now 2.20 to 2.88 Å away), and lies 1.2 Å off the site, and one O atom has moved 1.7 Å off its site, and two O have formed a bond of 1.45 Å. At a charge of +3, with one unpaired electron and 87% of the atoms' spin on three O, it has 4 O at 1.82 to 2.09 Å, where Ta had 6 O at 1.90 to 2.12 Å (of which 3 O are now 2.87 to 3.27 Å away), and lies 1.8 Å off the site, and one O atom has moved 1.7 Å off its site, and two O have formed a bond of 1.34 Å. At a charge of −1 the defect has the localised hole. 81% of its orbital is on one O. The O's 3 bonds to Ga, of 1.91 to 1.94 Å, lengthen by between 0.11 and 0.14 Å.", "At a charge of −1 the defect can capture an electron from the conduction-band bottom, which frees 3.36 eV. The atoms then move, by 2.6 amu^½ Å in mass-weighted distance, and give 1.20 eV to phonons, so the emission peaks at 2.16 eV. Of that relaxation, 0.35 eV is the correction for the cell's size, mostly for the ions' polarisation beyond it. The motion and its forces are only those within the cell. By the forces that set off that motion, the phonons' mean energy is 54 meV, and so the Huang–Rhys factor is 22. That makes the band 0.60 eV wide at half its height in the cold, and 0.68 eV at 300 K. The two states' parabolas cross 0.97 eV up, which is the classical barrier to capture without light. Any error in HSE06's gap passes into these energies. Stiff modes rule the phonons' mean energy, so the Huang–Rhys factor is a lower bound. The electron is taken from its band's edge, though by this method it first traps itself in this crystal, by 0.27 eV, which would lower the zero-phonon line by as much. In our tests in GaN, this method's emission peaks were 0.15 to 0.9 eV too low.", "These further numbers aren't settled. A state at a charge of +4 isn't counted, since this method can't put a further, loosely held hole on the same footing as the trapped first one. If it is counted, then by r²SCAN's own states, at +4, +3, +2, +1, 0, −1 and −2, without the trapped one, (+4/+3) lies 0.07 eV above the valence-band top.", "By this method a hole also traps itself in the perfect crystal, by 0.68 eV, so no more than the rest of its depth binds it to the defect.", "These numbers aren't settled, and are only for information. Counted from the valence-band top, the runs put the level (+2/−1) at 1.14 eV.", "O₂ is taken as no richer than at 1000 K and 1 bar, and all else is at 0 K. With the Fermi level less than 1.90 eV below the conduction-band bottom its energy is below zero, so it would form until it had pushed the Fermi level back.", "No charge more negative than −2 was calculated, so any level at which this Ga takes electrons into its own s shell is missing. This Ga has no valence electron left to give once the defect's charge is −2, so at +2 the further holes are on the host's atoms. Only the nearest neighbours are listed, so longer bonds may be left out. In such a compound of Ta, HSE06's gap may be too wide as well as too narrow, and the levels' depths err with it. The edges' error also passes into the formation energies of charged states, and of those with a shallow or localised carrier."]}, "run_times": {"this_property": ["Our DFT code, r²SCAN single point (12 atoms, 72 k-points): 7 s on 4 vCPUs (Intel Xeon 6975P-C).", "Our DFT code, HSE06 single point with band energies (12 atoms, 48 k-points, bands at 11 k-points): 92 s on 16 vCPUs (AMD EPYC).", "Our DFT code, r²SCAN single point with band energies (12 atoms, 160 k-points, bands at 4 k-points): 10 s on 4 vCPUs (AMD EPYC).", "Our DFT code, r²SCAN DFPT Γ-point phonons, permittivity and Born charges with their ground state (12 atoms, 72 k-points, further k-points of its own for the field's response): 22 s on 16 vCPUs (AMD EPYC).", "pydefect, finite-size charge corrections, 69 runs: 2 to 4 s each on 4 vCPUs, summing to 2.7 min.", "Its runs, timed or not, include those on the perfect crystal, and any on an element, but not those behind its hull of competing phases."]}}